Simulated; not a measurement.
{"formula": "Mg2Co3Cu", "space_group": "R-3m", "property": "relaxed structure and formation energy", "method": {"name": "r²SCAN", "program": "dft", "known_error": "On magnetic metals in our tests, it missed measured formation enthalpies by 0.08 eV per atom and volumes by 2% on average. Its competing phases and elements may have used any of our builds. Put on one zero, their energies agreed within 0.13 meV per atom in nine of ten, but about one magnetic run in fifty ended in another state."}, "notes": ["A learned potential took the relaxation's first steps, and DFT finished it. No distortion of lower symmetry was looked for, except any that an order of spins or orbitals brings, so the crystal may be unstable against one.", "The hull is built from a list of measured and predicted phases of these elements, in the same method. Most of those were relaxed by a learned potential and then loosely by DFT, which in a few left the potential's cell as it was.", "In our tests the cohesive energies of 22 transition metals missed by 0.4 eV per atom on average, and a compound carries its elements' errors in proportion.", "The states at the Fermi level are averaged over about 0.1 eV.", "The formation energy is relative to hcp Mg, ferromagnetic fcc Co (lower in r²SCAN than its usual form) and fcc Cu.", "Our list of phases has no other structure of this formula, so none was compared.", "r²SCAN puts the magnetic metals Cr, Fe and Co too low in energy beside many of their compounds, so one that has been made can seem unstable, most of all where that element is among its competing phases. In our tests, the formation energies of CoSb, Co₂P, Zr₂Co, HfCo₂, FeGe, FeSi and Cr₃Si lay about 0.1 to 0.2 eV per atom above measured ones, but those of Pt's alloys with Cr or Fe (CrPt₃, FePt, FePt₃ and Fe₃Pt) lay about as far below.", "r²SCAN can give a metal moments that are too large, or that the real one lacks, and can choose the wrong order."], "caution": "Some of these results are doubtful; see the notes after them.", "structure": {"cell": {"a": 4.754, "c": 12.382}, "sites": [["Mg", "6c", 0, 0, 0.3762], ["Co", "9d", 0.5, 0, 0.5], ["Cu", "3a", 0, 0, 0]], "relaxed_in": "r²SCAN", "before_relaxation": {"source": "a calculated one from the Alexandria database", "space_group": "R-3m", "cell": {"a": 4.793, "c": 12.289}, "sites": [["Mg", "6c", 0, 0, 0.3775], ["Co", "9d", 0.5, 0, 0.5], ["Cu", "3a", 0, 0, 0]]}}, "values": {"formation_energy_eV_per_atom": 0.024, "energy_above_hull_meV_per_atom": 71, "cohesive_energy_eV_per_atom": 3.56, "band_gap_eV": 0.0, "states_at_fermi_level_per_eV_per_atom": 0.66, "unenhanced_sommerfeld_coefficient_mJ_per_K2_per_mol_of_atoms": 1.56, "density_g_per_cm3": 5.94, "volume_Å3_per_atom": 13.46, "magnetic_order": "ferromagnetic", "kind_of_order_is_decided_in_this_method": false, "net_moment_μB_per_formula_unit": 4.43, "dimensions_of_bonding": 3, "is_polar": false, "nearest_neighbours_Å": {"Co–Co": 2.38, "Co–Cu": 2.48, "Mg–Cu": 2.8}, "neighbours": {"Mg": "3 Cu at 2.80 Å, 9 Co (6 at 2.83 and 3 at 2.94 Å) and 4 Mg (3 at 2.94 and 1 at 3.07 Å)", "Co": "4 Co at 2.38 Å, 2 Cu at 2.48 Å and 6 Mg (4 at 2.83 and 2 at 2.94 Å) [icosahedron]", "Cu": "6 Co at 2.48 Å and 6 Mg at 2.80 Å [icosahedron]"}, "lowest_mixture_of_other_formulas": [{"formula": "Mg2Cu", "space_group": "Fddd", "share_of_atoms": 0.5, "formation_energy_eV_per_atom": -0.095, "structure_is_from": "the Materials Project"}, {"formula": "Co", "share_of_atoms": 0.5}], "energy_above_that_mixture_meV_per_atom": 71}, "notes_on_the_results": {"notes": ["The magnetic order is undecided, since the lowest states are too close to rank with confidence."]}, "run_times": {"relaxation_and_ground_state": ["The learned potential PET-OMat, first guess at the structure, which DFT may not use (6 atoms): 9 s on 4 vCPUs (AMD EPYC).", "r²SCAN single point, 8 runs: from 5 s (6 atoms, 432 k-points, light settings) to 29 s (6 atoms, 1,296 k-points, spin-polarised) on 4 vCPUs (AMD EPYC), summing to 2.2 min.", "r²SCAN single point, 9 runs (spin-polarised): from 12 s (12 atoms, 216 k-points, light settings) to 29 s (24 atoms, 324 k-points) on 16 vCPUs (AMD EPYC), summing to 2.8 min.", "r²SCAN relaxation, 6 runs (spin-polarised): from 8 s (6 atoms, 448 k-points, 5 steps) to 34 s (24 atoms, 128 k-points, 5 steps) on 16 vCPUs (AMD EPYC), summing to 2.1 min.", "r²SCAN single point with band energies (6 atoms, 1,296 k-points, bands at 288 k-points, spin-polarised): 27 s on 16 vCPUs (AMD EPYC).", "Together these used 94 vCPU-minutes."]}}